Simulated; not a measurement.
{"formula": "Ag2HgCdF8", "space_group": "F222", "property": "band gap", "method": {"name": "HSE06, without phonons or spin–orbit coupling, but for the values that name the coupling", "program": "dft", "known_error": "We have no test on such magnets, and in our tests on 44 magnetic insulators of 3d metals HSE06 missed the measured gap by 0.7 eV on average."}, "notes": ["The least direct gap is taken within one spin.", "HSE06's band edges were sought on its k-mesh, at points where the ground state's bands lie at or near their edges, and where its own levels pointed to a narrower gap. So a place that symmetry doesn't fix is usually taken from those bands, and is only rough.", "That is with the moments along c, and is only an estimate, since a magnet's band edges may be other states in the two methods.", "Coordinates of k are in the reciprocal axes of the conventional cell.", "The remaining notes are on the crystal's structure and ground state.", "r²SCAN can choose the wrong magnetic order, or give one to a crystal that really has none."], "caution": "The crystal's structure or ground state is in some doubt; see the notes after the results.", "structure": {"cell": {"a": 7.206, "b": 8.323, "c": 10.939}, "sites": [["Ag", "4a", 0, 0, 0], ["Ag", "4c", 0.25, 0.25, 0.25], ["Hg", "4d", 0.25, 0.25, 0.75], ["Cd", "4b", 0, 0, 0.5], ["F", "16k", 0.0277, 0.2243, 0.3754], ["F", "16k", 0.228, 0.0231, 0.8787]], "relaxed_in": "r²SCAN", "starting_structure": "a calculated one from the Alexandria database"}, "values": {"band_gap_eV": 2.79, "gap_type": "between opposite spins", "valence_top_at": "zone-boundary point k = (0, 0, 1)", "conduction_bottom_at": "near k = (0.47, 0, 0.02)", "least_direct_gap_eV": 3.07, "least_direct_gap_at": "Γ", "band_gap_with_spin_orbit_eV": 2.75, "sizes_of_the_largest_moments_within_atomic_spheres_μB": {"Ag": 0.63}}, "ground_state": {"method": "r²SCAN", "program": "dft", "energy_above_hull_meV_per_atom": 23, "band_gap_eV": 1.08, "band_gap_with_spin_orbit_eV": 1.04, "magnetic_order": "ferromagnetic", "kind_of_order_is_decided_in_this_method": false}, "notes_on_the_results": {"notes": ["The valence top is in the majority spin, and the conduction bottom in the other.", "The gap with spin–orbit coupling is HSE06's, less the 0.04 eV that the coupling takes from the gap in r²SCAN on this structure.", "The remaining notes are on the crystal's structure and ground state.", "The magnetic order is undecided, since the lowest states are too close to rank with confidence.", "The gap depends on the order: in r²SCAN and on the same k-points, another state, with opposed spins and no net moment, has a gap that is 0.15 eV wider."]}, "run_times": {"this_property": ["HSE06 single point with band energies (12 atoms, 45 k-points, bands at 5 k-points, spin-polarised): 46 s on 16 vCPUs (Intel Xeon)."]}}